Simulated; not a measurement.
{"formula": "YbMgGa4", "space_group": "P-6m2", "property": "relaxed structure and formation energy", "method": {"name": "r²SCAN", "program": "dft", "known_error": "On alloys and other crystals with few anions or none in our tests, it missed measured formation enthalpies by 0.05 eV per atom and volumes by 1.5% on average."}, "notes": ["A learned potential took the relaxation's first steps, and DFT finished it. No distortion of lower symmetry was looked for, except any that an order of spins or orbitals brings, so the crystal may be unstable against one.", "The values with spin–orbit coupling rest on a further run, with no atom moved. All the others leave it out.", "The hull is built from a list of measured and predicted phases of these elements, in the same method. Most of those were relaxed by a learned potential and then loosely by DFT, which in a few left the potential's cell as it was.", "The states at the Fermi level are averaged over about 0.1 eV.", "A label such as Ga1 counts that element's sites, in the structure's order.", "The formation energy is relative to fcc Yb, hcp Mg and α-Ga.", "Our list of phases has no other structure of this formula, so none was compared.", "r²SCAN binds trivalent Yb too weakly, by about 0.6 eV for each Yb atom beyond its usual error, and divalent YbCl₂ by 0.4, in our tests against measurement. It also puts Yb's filled 4f levels too high, which narrows the gap of a compound of divalent Yb or closes it."], "structure": {"cell": {"a": 4.352, "c": 6.931}, "sites": [["Yb", "1a", 0, 0, 0], ["Mg", "1b", 0, 0, 0.5], ["Ga", "2h", "1/3", "2/3", 0.2118], ["Ga", "2i", "2/3", "1/3", 0.3027]], "relaxed_in": "r²SCAN", "before_relaxation": {"source": "a calculated one from the Open Quantum Materials Database", "space_group": "P-6m2", "cell": {"a": 4.383, "c": 7.012}, "sites": [["Yb", "1a", 0, 0, 0], ["Mg", "1b", 0, 0, 0.5], ["Ga", "2h", "1/3", "2/3", 0.2116], ["Ga", "2i", "2/3", "1/3", 0.3003]]}}, "values": {"formation_energy_eV_per_atom": -0.453, "energy_above_hull_meV_per_atom": 0, "cohesive_energy_eV_per_atom": 2.97, "band_gap_eV": 0.0, "states_at_fermi_level_per_eV_per_atom": 0.22, "unenhanced_sommerfeld_coefficient_mJ_per_K2_per_mol_of_atoms": 0.52, "density_g_per_cm3": 6.96, "volume_Å3_per_atom": 18.95, "magnetic_order": "none", "formation_energy_with_spin_orbit_eV_per_atom": -0.455, "band_gap_with_spin_orbit_eV": 0.0, "states_at_fermi_level_with_spin_orbit_per_eV_per_atom": 0.27, "dimensions_of_bonding": 3, "is_polar": false, "nearest_neighbours_Å": {"Ga–Ga": 2.59, "Mg–Ga": 2.86, "Yb–Ga": 2.91}, "neighbours": {"Yb": "12 Ga (6 at 2.91 and 6 at 3.27 Å) and 2 Mg at 3.47 Å", "Mg": "12 Ga (6 at 2.86 and 6 at 3.21 Å) and 2 Yb at 3.47 Å", "Ga1": "4 Ga (3 at 2.59 and 1 at 2.94 Å), 3 Yb at 2.91 Å and 3 Mg at 3.21 Å", "Ga2": "4 Ga (3 at 2.59 and 1 at 2.74 Å), 3 Mg at 2.86 Å and 3 Yb at 3.27 Å"}, "lowest_mixture_of_other_formulas": [{"formula": "MgGa2", "space_group": "P6_3/mmc", "share_of_atoms": 0.5, "formation_energy_eV_per_atom": -0.149, "structure_is_from": "the Materials Project"}, {"formula": "YbGa2", "space_group": "P6_3/mmc", "share_of_atoms": 0.5, "formation_energy_eV_per_atom": -0.668, "structure_is_from": "the Materials Project"}], "energy_above_that_mixture_meV_per_atom": -44}, "notes_on_the_results": {"notes": ["The relaxed crystal is itself among the listed phases, one built by analogy with a form of CeMgGa₄.", "No moments survive from a start with parallel spins.", "Its electrons could fill whole bands, but these overlap the next by at least 1.40 eV."]}, "run_times": {"relaxation_and_ground_state": ["r²SCAN single point, 4 runs (6 atoms): from 9 s (320 k-points, light settings) to 47 s (320 k-points, spin-polarised, light settings) on 4 vCPUs (AMD EPYC), summing to 1.9 min.", "r²SCAN relaxation (6 atoms, 405 k-points, 7 steps): 78 s on 4 vCPUs (AMD EPYC).", "r²SCAN single point with band energies (6 atoms, 486 k-points, bands at 174 k-points): 33 s on 4 vCPUs (AMD EPYC).", "r²SCAN single point with density of states (6 atoms, 245 k-points, 1,960-point k-mesh for the density of states): 21 s on 4 vCPUs (AMD EPYC).", "r²SCAN+SOC single point with density of states (6 atoms, 245 k-points, 1,960-point k-mesh for the density of states): 27 s on 16 vCPUs (AMD EPYC).", "Together these used 23 vCPU-minutes."]}}